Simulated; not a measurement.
{"formula": "TeO3", "space_group": "Pnna", "property": "Seebeck coefficient against doping and temperature", "of": {"carriers": "electrons"}, "method": {"name": "Boltzmann equation at a constant relaxation time, on r²SCAN's bands with spin–orbit coupling", "program": "The DFT code and BoltzTraP2 26.3.1", "known_error": "In our only tests with gaps over 1 eV in r²SCAN, on three oxides and TiCoSb, whose gaps reach 2.2 eV, it fell short of all 14 measured coefficients, typically by a third. Our checks add no k-points between the lines that a note describes, so a value can occasionally be off by several times what they show, above all where many bands cross near an edge, as in a supercell."}, "notes": ["Each mass is that of one parabolic band with as many electrons and the same conductivity or Seebeck coefficient.", "The values without an axis are for grains of all orientations side by side.", "While one sign of carrier conducts, the coefficient depends on how the relaxation time changes with energy, and not on its length. The second set of values has scattering in proportion to the density of states, which in doped crystals missed measurements by more, nearly always falling short, and sometimes had the wrong sign.", "The highest power factor is sought among the dopings of 10¹⁷ to 10²¹ per cm³ that give the coefficient the carriers' own sign, and leave the Fermi level within 0.5 eV of the gap.", "Doping only moves the Fermi level in the static crystal's bands, which is crude at 10²¹ per cm³. Phonon drag and polarons are left out, and whether the crystal can be so doped or so heated isn't calculated.", "The remaining notes are on the crystal's structure and ground state.", "The gap in r²SCAN is typically 20 to 30% too narrow, by our tests."], "caution": "Some of these results are doubtful; see the notes after them.", "values": {"net_doping_per_cm3": [1e+18, 1e+19, 1e+20, 1e+21], "seebeck_coefficient_microvolt_per_K": {"300 K": [-389, -200, -63, null], "600 K": [-480, -286, -116, null], "900 K": [-536, -339, -158, null]}, "seebeck_coefficient_with_scattering_by_density_of_states_microvolt_per_K": {"300 K": [-342, -157, -36, null], "600 K": [-429, -235, -74, null], "900 K": [-480, -284, -108, null]}, "seebeck_coefficient_by_axis_microvolt_per_K": {"a": {"300 K": [-389, -200, -63, null], "600 K": [-480, -285, -116, null], "900 K": [-535, -338, -157, null]}, "b": {"300 K": [-389, -200, -63, null], "600 K": [-480, -286, -116, null], "900 K": [-536, -339, -158, null]}, "c": {"300 K": [-389, -200, -63, null], "600 K": [-481, -286, -117, null], "900 K": [-536, -340, -159, null]}}, "conductivity_over_relaxation_time_1e18_per_ohm_m_s": {"300 K": [0.062, 0.61, 5.6, null], "600 K": [0.058, 0.58, 5.4, null], "900 K": [0.055, 0.55, 5.2, null]}, "conductivity_over_relaxation_time_by_axis_1e18_per_ohm_m_s": {"a": {"300 K": [0.062, 0.62, 5.6, null], "600 K": [0.059, 0.58, 5.4, null], "900 K": [0.055, 0.55, 5.2, null]}, "b": {"300 K": [0.052, 0.52, 4.7, null], "600 K": [0.049, 0.49, 4.6, null], "900 K": [0.046, 0.46, 4.4, null]}, "c": {"300 K": [0.071, 0.7, 6.4, null], "600 K": [0.067, 0.67, 6.2, null], "900 K": [0.063, 0.63, 6.0, null]}}, "fermi_level_above_the_conduction_band_bottom_eV": {"300 K": [-0.05, 0.02, 0.16, null], "600 K": [-0.16, -0.03, 0.15, null], "900 K": [-0.29, -0.11, 0.12, null]}, "conductivity_mass_in_electron_masses": {"300 K": [0.46, 0.46, 0.5, null], "600 K": [0.48, 0.49, 0.52, null], "900 K": [0.51, 0.51, 0.54, null]}, "seebeck_mass_in_electron_masses": {"300 K": [0.44, 0.44, 0.46, null], "600 K": [0.45, 0.45, 0.47, null], "900 K": [0.46, 0.46, 0.47, null]}, "highest_power_factor_over_relaxation_time_1e10_W_per_m_K2_s": {"300 K": 2.7, "600 K": 7.4, "900 K": 13}, "doping_at_that_power_factor_per_cm3": {"300 K": 3e+19, "600 K": 7e+19, "900 K": 1e+20}, "seebeck_coefficient_at_that_power_factor_microvolt_per_K": {"300 K": -134, "600 K": -135, "900 K": -140}, "gap_of_these_bands_eV": 2.21}, "structure": {"cell": {"a": 5.141, "b": 4.819, "c": 8.363}, "sites": [["Te", "4c", 0.25, 0, 0.0925], ["O", "4d", 0.1136, 0.25, 0.25], ["O", "8e", 0.065, 0.2133, 0.9266]], "relaxed_in": "r²SCAN", "starting_structure": "a calculated one from the Alexandria database"}, "ground_state": {"method": "r²SCAN", "program": "dft", "energy_above_hull_meV_per_atom": 42, "magnetic_order": "none"}, "notes_on_the_results": {"notes": ["The bands have a gap of 2.21 eV, against a gap of 2.20 eV without spin–orbit coupling.", "Within 0.3 eV of their bottom, the conduction bands have minima at Γ (one valley).", "The sums count the calculated bands' states within 1.2 eV of the band edges, with BoltzTraP2's limit on the Fermi function's argument (fd._FD_XMAX) set to 60. For the second set, our script finds the mean squared velocity at each energy in bins of 0.005 meV, on up to eight randomly shifted k-meshes.", "BoltzTraP2 interpolated the bands from 373 k-points that symmetry leaves distinct, and misses further points near the edges by about 1 meV. The crystal's lattice planes lie up to 8.4 Å apart, so each k-point near a band edge was put on a line of 16 across the zone, at right angles to those planes. As a check, the sums were repeated with lines of half as many, and with a Fourier series that is smoother from one line to the next, each time with other random shifts. That changes the given tables of Seebeck coefficients and conductivities by 4% or less, with a coefficient's size taken as at least 86 μV/K and at most 500.", "A null Seebeck coefficient at one doping is where the Fermi level would lie over 0.5 eV beyond the gap, which wasn't calculated.", "The remaining notes are on the crystal's structure and ground state.", "The crystal lies 42 meV per atom above another structure of this formula, a measured one (COD 7035629) in space group R-3c."]}, "run_times": {"this_property": ["r²SCAN+SOC single point with band energies, 3 runs (16 atoms, 48 k-points): from 10 s (bands at 48 k-points) to 28 s (bands at 78 k-points) on 16 vCPUs (AMD EPYC), summing to 53 s.", "r²SCAN+SOC single point with band energies, 2 runs (16 atoms, 48 k-points, bands at 127 k-points): 76 s to 1.7 min each on 16 vCPUs (Intel Xeon).", "BoltzTraP2, band interpolation and Boltzmann transport, 3 runs (16 atoms, 14 bands): from 17 s (245 irreducible k-points) to 22 s (373 irreducible k-points) on 4 vCPUs (AMD EPYC), summing to 57 s.", "BoltzTraP2, band interpolation and search for valleys (16 atoms, 14 bands, 125 irreducible k-points): 4 s on 4 vCPUs (AMD EPYC).", "Together these used 66 vCPU-minutes."]}}